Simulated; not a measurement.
{"formula": "CdS", "space_group": "R3m", "property": "electronic permittivity and Born charges", "method": {"name": "HSE06 perturbation theory, with the ions held, on the structure from r²SCAN+rVV10", "program": "dft", "known_error": "In our tests of HSE06 on 19 crystals without moments, the electronic permittivity was typically 2% from the measured one, and at worst 35% too low."}, "notes": ["The indices and the reflectance, at normal incidence, hold well below the gap and above the vibrations, and the polarisability is by Clausius and Mossotti's relation. A single permittivity is a mean over directions, and the single index and the reflectance follow from the mean electronic permittivity. The principal indices are listed lowest first, and the birefringence is their spread.", "Tensors have x along a and y in the plane of a and b, and a Born tensor is that of the atom at its site's listed position, with a row for each direction of the field. An element's sites are numbered in the structure's order.", "The structure's stability wasn't tested in HSE06.", "The remaining notes are on the crystal's structure and ground state.", "The gap in r²SCAN+rVV10 is typically 20 to 30% too narrow, by our tests."], "caution": "Some of these results are doubtful; see the notes after them.", "values": {"electronic_permittivity": 5.11, "refractive_index": 2.26, "principal_refractive_indices": [2.257, 2.257, 2.268], "birefringence": 0.011, "reflectance_below_the_gap": 0.149, "electronic_polarisability_Å3_per_formula_unit": 6.91, "electronic_permittivity_tensor": [[5.09, 0, 0], [0, 5.09, 0], [0, 0, 5.14]], "born_charges_e": [{"site": "Cd1", "mean": 2.17}, {"site": "Cd2", "mean": 2.16, "tensor": [[2.13, 0, 0], [0, 2.13, 0], [0, 0, 2.21]]}, {"site": "Cd3", "mean": 2.17, "tensor": [[2.15, 0, 0], [0, 2.15, 0], [0, 0, 2.22]]}, {"site": "Cd4", "mean": 2.16, "tensor": [[2.13, 0, 0], [0, 2.13, 0], [0, 0, 2.21]]}, {"site": "Cd5", "mean": 2.16, "tensor": [[2.13, 0, 0], [0, 2.13, 0], [0, 0, 2.21]]}, {"site": "S1", "mean": -2.16, "tensor": [[-2.14, 0, 0], [0, -2.14, 0], [0, 0, -2.21]]}, {"site": "S2", "mean": -2.16, "tensor": [[-2.13, 0, 0], [0, -2.13, 0], [0, 0, -2.21]]}, {"site": "S3", "mean": -2.17, "tensor": [[-2.15, 0, 0], [0, -2.15, 0], [0, 0, -2.2]]}, {"site": "S4", "mean": -2.16, "tensor": [[-2.13, 0, 0], [0, -2.13, 0], [0, 0, -2.21]]}, {"site": "S5", "mean": -2.16, "tensor": [[-2.15, 0, 0], [0, -2.15, 0], [0, 0, -2.18]]}]}, "measured": ["Measured on CdS (P63mc): electronic permittivity 5.2.", "Measured on CdS (hexagonal, P63mc): electronic permittivity 5.3 (298 K).", "Measured on CdS (P63mc): electronic permittivity 5.25 (average over crystal directions).", "Measured on CdS (P63mc): refractive index 2.6 (at 500 nm, 298 K).", "Measured on CdS (P63mc): refractive index 2.5 (visible spectrum).", "Measured on CdS (wurtzite, P63mc): refractive index 2.529.", "Measured on CdS (P63mc): size of the birefringence 0.018 (single crystal, at 650 nm).", "Measured on CdS (P63mc): size of the birefringence 0.023 (cadmium yellow pigment).", "Measured on CdS (hexagonal, P63mc): size of the birefringence 0.023 (at 589 nm)."], "structure": {"cell": {"a": 4.142, "c": 50.553}, "sites": [["Cd", "3a", 0, 0, 0], ["Cd", "3a", 0, 0, 0.1333], ["Cd", "3a", 0, 0, 0.2666], ["Cd", "3a", 0, 0, 0.4], ["Cd", "3a", 0, 0, 0.5333], ["S", "3a", 0, 0, 0.0502], ["S", "3a", 0, 0, 0.1835], ["S", "3a", 0, 0, 0.3168], ["S", "3a", 0, 0, 0.4502], ["S", "3a", 0, 0, 0.5835]], "relaxed_in": "r²SCAN+rVV10", "starting_structure": "a calculated one from the Alexandria database"}, "ground_state": {"method": "r²SCAN+rVV10", "program": "dft", "energy_above_hull_meV_per_atom": 0, "magnetic_order": "none"}, "notes_on_the_results": {"notes": ["Those differ slightly, which adds to the error of any difference between the runs, and can by itself fail a check.", "The field's k-mesh was a little too coarse. So HSE06's response is corrected by two thirds of the change that r²SCAN shows from that mesh to a converged one, since HSE06's electronic permittivity changed by about that share in our tests. Uncorrected, the mean electronic permittivity is 5.00."]}, "run_times": {"this_property": ["HSE06 single point (10 atoms, 25 k-points): 8 s on 16 vCPUs (AMD EPYC).", "HSE06 DFPT permittivity and Born charges with their ground state (10 atoms, 25 k-points): 4.5 min on 16 vCPUs (AMD EPYC).", "r²SCAN DFPT permittivity and Born charges with their ground state (10 atoms, 25 k-points): 2.6 min on 4 vCPUs (Intel Xeon).", "r²SCAN DFPT permittivity and Born charges with their ground state (10 atoms, 100 k-points, further k-points of its own for the field's response): 31 s on 16 vCPUs (AMD EPYC).", "Together these used 93 vCPU-minutes."]}}